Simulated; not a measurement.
{"molecule": "Si(OH)3(OMe)", "what": "The cross section and rate for the ionisation of trihydroxy(methoxy)silane by electrons, with its polarisability, in the gas", "formula": "CH6O4Si", "ligands": {"OH": "hydroxo", "OMe": "methoxo"}, "about": "Each species is calculated as one molecule in vacuum, in its lowest form found. Molecules are chosen to fill series, and some have never been made.", "series": ["The ions of Si(OMe)X3, in the gas", "The ions of Si(OH)3X, in the gas", "The ions of Si(OH)ₙ(OMe), in the gas", "The ions of Si(OH)₄₋ₙ(OMe)ₙ, in the gas"], "method": {"structure": "The lowest form found of the neutral, a singlet, from starts that the learned potential OrbMol-v2 proposed. It was relaxed in ωB97X-D3(BJ), in PySCF.", "cross_section": "The binary-encounter-Bethe (BEB) model of Kim and Rudd (Phys. Rev. A 50, 3954), a formula with no fitted constant, on the binding and kinetic energies of Hartree–Fock orbitals from PySCF 2.15.1. Those are in def2-TZVP. The level with the largest share (98%) of the orbital that ωB97X-D3(BJ)'s ion lacks is moved to ωB97M-V's vertical ionisation energy, as is any that lies above that, and the others keep Hartree–Fock's energies, which are often too deep. The rates depend strongly on those levels, so they're rougher than the peak. It's the total over all the ions that a collision gives, but leaves out excitation followed by autoionisation. Orbitals of like energies are listed together. Atoms beyond Ne have that basis uncontracted, and SBKJC core potentials, after Huo and Kim (Chem. Phys. Lett. 319, 576). Ionisation from those cores is left out.", "on_G₀W₀'s_levels": "The same sum, on ωB97X-D3(BJ)'s orbitals in that basis, with their binding energies from PySCF's G₀W₀ (density-fitted, by analytic continuation), and with no level moved. Each estimates a band of the photoelectron spectrum, without spin–orbit coupling, though beyond about 20 eV a real band often breaks up into satellites. Levels that DFT puts deeper than 40 eV only keep DFT's energies, and are marked so. A level's make-up is Löwdin's, in the free atoms' orbitals.", "dipole_and_polarisability": "ωB97M-V without its VV10 term, in PySCF, with all electrons in x2c-TZVPPall and diffuse functions. The polarisability is the electronic part alone, from the dipole in small static fields."}, "checks_against_measurements": ["On 13 measured peak cross sections of main-group molecules (etchants, CO2 and halides of Si, Ga, Ge and Sn), BEB on Hartree–Fock's levels is off by a mean of 1.54 Å² (20.6%), and it misses the limits that were set beforehand (20% in values, 50% in their differences, and 85% of those with the right sign). Its mean signed error is -9.8%, and its largest is 3.71 Å². Its differences between related molecules are 38% off, and 10 of the 11 that are clearly not zero have the right sign. On those 13, BEB on G₀W₀'s levels is off by 22.7%, and misses the limits too. On 7 more (alcohols, oxides of nitrogen and C2H2), which are too few to judge, the two are off by 12.5% and 20.6%, or 16.1% and 19.5% with a rough value for SiMe4.", "The rates, and the cross sections away from the peak, aren't checked.", "On 240 measured photoelectron bands up to 20 eV, of 50 small closed-shell molecules with no metal (matched in order), G₀W₀ is off by a mean of 0.24 eV (1.6%) and at most 1.0 eV, which passes the limit of 3% that was set beforehand. On 58 measured first bands of closed shells, many with heavy atoms, G₀W₀ is off by a mean of 0.15 eV (1.3%) and at most 0.5 eV, which passes the limit of 3% that was set beforehand. Radicals' aren't checked.", "On 16 measured polarisabilities (of hydrides, halides, three metallocenes and OsO4), ωB97M-V is off by a mean of 0.31 Å³ (3.6%), which passes the limit of 6% that was set beforehand, as do its trends. It had no case like this one, so this counts as unchecked."], "vertical_ionisation_energy_eV": {"ωB97M-V": 10.91, "PBE0-D3(BJ)": 10.64, "r²SCAN-D4": 10.27, "B2GP-PLYP-D3(BJ)": 11.06, "CCSD(T)": 11.14}, "Hartree–Fock_orbitals_[binding_eV,kinetic_eV,electrons]": [[12.5, 53.4, 2, "moved to the ionisation energy"], [13.1, 52.1, 2], [13.6, 61.3, 2], [14.4, 57.8, 4], [15.2, 59.4, 4], [15.7, 53.8, 2], [17.0, 40.1, 4], [18.1, 46.5, 2], [19.4, 49.1, 4], [21.0, 44.2, 2], [25.3, 41.4, 2], [36.3, 72.5, 6], [37.5, 65.0, 2], [306.8, 436.0, 2], [559.3, 794.4, 8]], "BEB_cross_section_Å²": {"12 eV": 0.084, "15 eV": 0.523, "20 eV": 2.44, "30 eV": 6.17, "50 eV": 9.87, "70 eV": 11.2, "100 eV": 11.4, "200 eV": 9.77, "500 eV": 6.07, "1000 eV": 3.76}, "its_peak": {"eV": 92, "Å²": 11.5}, "BEB_rate_coefficient_for_Maxwellian_electrons_m³_per_s": {"kT = 2 eV": {"value": 8.8e-17, "with_the_methods'_highest_and_lowest_ionisation_energies": [8.2e-17, 1.1e-16]}, "kT = 3 eV": {"value": 1e-15, "with_the_methods'_highest_and_lowest_ionisation_energies": [9.7e-16, 1.1e-15]}, "kT = 5 eV": {"value": 8.8e-15, "with_the_methods'_highest_and_lowest_ionisation_energies": [8.7e-15, 9.4e-15]}, "kT = 10 eV": {"value": 5.9e-14, "with_the_methods'_highest_and_lowest_ionisation_energies": [5.9e-14, 6.1e-14]}}, "on_G₀W₀'s_levels": {"G₀W₀_levels_[binding_eV,kinetic_eV,electrons,make-up]": [[11.3, 57.7, 2, "76% O 2p"], [11.9, 59.9, 2, "80% O 2p"], [12.2, 59.8, 2, "86% O 2p"], [13.0, 58.1, 4, "90% O 2p"], [13.7, 60.8, 4, "88% O 2p"], [14.3, 53.9, 2, "82% O 2p"], [15.8, 37.5, 4, "42% C 2p, 34% O 2p"], [16.8, 47.5, 2, "55% O 2p, 21% C 2p"], [18.1, 50.2, 4, "72% O 2p"], [19.6, 44.5, 2, "65% O 2p"], [22.8, 43.1, 2, "37% C 2s, 29% H 1s"], [31.4, 73.1, 6, "72% O 2s"], [32.4, 64.2, 2, "66% O 2s"], [280.7, 435.6, 2, "99% C 1s", "DFT's"], [522.9, 793.8, 8, "100% O 1s", "DFT's"]], "BEB_cross_section_Å²": {"12 eV": 0.0543, "15 eV": 0.935, "20 eV": 3.39, "30 eV": 7.53, "50 eV": 11.5, "70 eV": 12.8, "100 eV": 13.0, "200 eV": 11.0, "500 eV": 6.74, "1000 eV": 4.16}, "its_peak": {"eV": 88, "Å²": 13.1}, "BEB_rate_coefficient_for_Maxwellian_electrons_m³_per_s": {"kT = 2 eV": 1.3e-16, "kT = 3 eV": 1.4e-15, "kT = 5 eV": 1.2e-14, "kT = 10 eV": 7.3e-14}, "agreement": "Its first level, at 11.28 eV, is 3% above ωB97M-V's vertical ionisation energy. Its peak is 14% above that on Hartree–Fock's levels, and its rate at kT = 3 eV is 42% above theirs."}, "in_ωB97M-V": {"dipole_moment_D": 0.36, "mean_polarisability_Å³": 7.66}, "atoms_in_ωB97X-D3(BJ)_Å": "Si 0.000 0.000 0.000; O -0.543 1.389 -0.677; H 0.079 2.118 -0.712; O -1.328 -0.853 0.430; H -2.076 -0.351 0.758; O 0.985 0.427 1.234; H 1.604 -0.240 1.540; C 0.312 -1.635 -2.100; O 0.873 -0.956 -0.986; H -0.033 -0.922 -2.856; H 1.089 -2.265 -2.537; H -0.530 -2.262 -1.792", "run_times": ["ωB97X-D3(BJ) relaxations of a neutral species, with its vibrations, and its single points in four functionals and with spin–orbit coupling, and its ions at that structure, its Hartree–Fock orbitals and its dipole in small fields, in PySCF (12 atoms): 784 s on 4 vCPUs (AMD EPYC).", "ωB97X-D3(BJ) single points of a neutral and its cation, with the neutral's Hartree–Fock orbitals and G0W0 levels, in PySCF (12 atoms): 49 s on 4 vCPUs (Intel Xeon)."]}